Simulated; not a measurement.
{"material": "amorphous As₃₀Te₂₆S₂₄Se₂₀", "nominal_atomic_percent": {"As": 30.0, "S": 24.0, "Se": 20.0, "Te": 26.0}, "how_its_cells_were_made": "A learned potential (a NEP) cooled 6 melts of about 100 atoms (starting temperature 1200 K) at 0.7 K/ps, under 0.3 GPa, and another, PET-MAD, annealed them. VASP, in r²SCAN+rVV10 without spin, then relaxed each glass's atoms and volume at 0 K. The melts were cooled under a load, which was chosen to bring six trial glasses near their measured densities. So fast a quench leaves more disorder than a real glass has, and the composition may really crystallise or unmix.", "cell": "Number 2 of 6. One cell's values scatter about the glass's.", "atoms_in_the_cell": {"As": 30, "S": 24, "Se": 20, "Te": 26}, "structure": {"method": "A learned potential's quench, last relaxed in r²SCAN+rVV10 by our DFT code.", "cubic_cell_side_angstrom": 14.409, "positions_angstrom": {"As": [[13.29, 4.11, 9.93], [1.42, 6.17, 13.45], [0.02, 1.4, 13.67], [5.9, 5.94, 8.34], [5.41, 12.96, 10.33], [12.92, 12.39, 12.21], [12.56, 5.83, 3.79], [2.58, 9.68, 3.95], [5.23, 9.72, 11.63], [8.41, 11.0, 13.21], [4.83, 6.94, 3.01], [9.94, 10.87, 3.04], [12.53, 1.0, 8.55], [12.12, 6.5, 0.69], [7.49, 13.46, 7.07], [11.68, 12.92, 1.21], [12.37, 7.92, 6.85], [3.72, 3.16, 8.02], [10.91, 8.81, 12.77], [12.91, 2.37, 2.57], [1.93, 3.74, 0.99], [14.27, 12.57, 7.7], [1.82, 9.83, 12.77], [5.71, 11.52, 4.73], [2.3, 5.98, 10.01], [11.15, 7.07, 9.85], [8.04, 7.8, 2.89], [7.58, 13.74, 11.59], [0.7, 12.63, 3.87], [1.26, 8.49, 6.65]], "S": [[5.96, 3.7, 8.02], [1.75, 7.63, 4.61], [12.28, 13.12, 10.28], [7.37, 12.97, 13.69], [3.97, 12.58, 3.55], [6.38, 7.82, 4.46], [11.06, 5.17, 2.23], [0.02, 4.77, 0.17], [7.05, 13.36, 4.86], [0.76, 10.56, 2.9], [10.23, 7.72, 0.22], [8.04, 10.0, 2.13], [3.69, 6.31, 8.09], [3.13, 5.62, 0.46], [6.72, 9.44, 13.31], [3.57, 8.4, 12.5], [13.7, 9.6, 6.19], [14.07, 4.03, 3.61], [13.26, 7.51, 2.37], [0.22, 0.4, 7.86], [4.82, 11.78, 6.79], [11.64, 10.67, 1.5], [11.08, 13.13, 13.41], [11.52, 8.97, 8.67]], "Se": [[4.28, 11.89, 12.15], [4.03, 4.72, 11.34], [13.08, 1.82, 10.74], [0.31, 1.06, 1.66], [8.29, 4.23, 3.56], [12.65, 7.36, 11.78], [9.48, 13.11, 2.21], [1.31, 3.77, 9.97], [5.74, 1.41, 13.29], [0.57, 13.57, 13.06], [3.8, 8.95, 2.01], [9.46, 12.01, 7.23], [8.64, 11.67, 10.9], [6.5, 6.85, 1.26], [12.74, 3.36, 7.71], [9.28, 7.92, 11.16], [0.65, 8.35, 14.26], [1.63, 12.19, 6.08], [2.22, 2.44, 13.33], [10.58, 8.11, 5.1]], "Te": [[6.01, 6.21, 11.02], [10.65, 1.83, 12.9], [8.81, 1.27, 6.71], [3.86, 0.1, 0.22], [7.02, 3.14, 0.24], [13.22, 1.19, 4.93], [9.33, 6.49, 6.61], [0.37, 6.27, 7.66], [2.65, 3.76, 5.66], [12.59, 12.95, 4.67], [4.33, 9.55, 7.54], [4.01, 0.64, 7.48], [9.31, 1.29, 9.41], [9.36, 1.95, 0.98], [4.93, 2.16, 2.62], [4.75, 12.1, 1.31], [10.07, 4.14, 5.45], [3.04, 1.27, 4.53], [5.92, 4.02, 4.5], [3.83, 0.57, 10.35], [0.45, 9.68, 10.46], [8.19, 9.95, 6.56], [10.07, 4.4, 12.07], [1.8, 11.89, 9.47], [6.78, 9.39, 8.87], [8.01, 3.63, 10.36]]}}, "density": {"method": "The volume that VASP's r²SCAN+rVV10 gave after the learned potential's quench.", "known_error": "It was about 4% under the measured density in 32 chalcogenide glasses and films.", "g_per_cm3": 4.39}, "thermal_conductivity": {"method": "Calculated by the harmonic theory of Allen and Feldman, in r²SCAN+rVV10 without spin, by our plane-wave PAW DFT code. That relaxed the cell's atoms again at its volume, to 0.003 eV/Å, and found its force constants by perturbation theory, at 300 eV and Γ. They were interpolated to 4×4×4 wavevectors. The long-ranged forces of the Born charges are left out in this cell, where the filled and empty levels at that k-point, which may be a defect's, lie within 0.5 eV, and the levels there are smeared by 0.05 eV. A mode's diffusivity sums its couplings to the others by the heat flux, and we gave that sum's delta function a Gaussian's standard deviation of 0.4 meV, which is four spacings of the lower half of the modes. The modes have Bose–Einstein statistics, and the structure is frozen at every temperature. Anharmonicity, the long free paths of sound waves, any electrons' heat and a film's interfaces are left out.", "known_error": "It usually reads low, and it failed its check on changes. For about 35 chalcogenide glasses and films at room temperature, it gave a median of about 0.75 of the measured value, and 0.6 to 1.15 for eight in ten. Most bulk selenides read about 0.7, as did Ge₂Sb₂Te₅, the best-measured film, while one laboratory's films and two Te-rich glasses mostly read high. It followed the changes among bulk Ge–Ga–Se glasses, but among like tellurides it did worse than assuming none. Other temperatures are unchecked, and many such glasses soften or crystallise below 600 K.", "at_300_k_w_per_m_k": 0.135, "along_x_y_and_z_at_300_k_w_per_m_k": [0.127, 0.138, 0.14], "by_temperature_w_per_m_k": {"100 K": 0.126, "150 K": 0.131, "200 K": 0.133, "250 K": 0.135, "300 K": 0.135, "400 K": 0.136, "500 K": 0.136, "600 K": 0.136}}, "run_times": ["r²SCAN+rVV10 relaxation, perturbation theory and Allen–Feldman sums in our DFT code (100 atoms): 870 s on 16 vCPUs (AMD EPYC)."]}